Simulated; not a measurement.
{"series": "Cu on As's site in different crystals", "what_changes": "the host, in order of its band gap", "about": "These values are gathered from the members' own records, and the series may have further members that aren't given here. A pair of members is compared in the methods that have both. The methods disagree on it if two put it in opposite orders, each by more than any stated margin, and it's otherwise too close to tell if one is within that margin. Signs are counted likewise. A percentage is null where the mean size is within the margin. Agreement between methods doesn't show that they're right.", "quantities": [{"quantity": "the donor level, at which it stops being positive, in eV below the conduction-band bottom", "methods_and_checks": ["Each member is one guest atom in a supercell at one k-point, corrected for the cell's size, and usually by a larger cell in r²SCAN, which in narrow gaps has four. With VASP its structures were searched for in PBEsol and relaxed in r²SCAN, with rVV10 where that is named. The hybrids HSE06 and DD-RSH-CAM, in our DFT code, start mainly from those and from each other's, and r²SCAN's levels are set against HSE06's band edges, so the three aren't independent. Spin–orbit coupling is left out. Where an element has several sites, members may be on different ones. A value that isn't settled is left out, and the members' own records have further doubts. On 104 measured levels r²SCAN was 14% of the gap off on average, which passed our mark. It missed on 3d metals on a site and in Ge. On 105 measured levels HSE06 was 13% of the gap off on average, which passed our mark. It missed on 3d metals on a site, on interstitials and in Ge. On 98 measured levels DD-RSH-CAM was 16% of the gap off on average, which passed our mark. It missed on 3d metals on a site, on interstitials, in Ge, on single acceptors, on interstitial hydrogen and on 3d metals. The tests of the method as it's run here weren't blind: the calculation, and our rules for which values count, were refined after results on those cases had been seen, though nothing was fitted to them. In earlier blind tests against measurement, all three passed our mark on hydrogen and missed it on single donors, and r²SCAN passed it on 3d metals and missed it on single acceptors. A level in the gap is never negative, so the tally of signs says nothing here."], "members": [{"member": "As2Se3 (C2/m)", "note": "It is (+2/0) in r²SCAN+rVV10. It isn't settled in HSE06 and DD-RSH-CAM.", "r²SCAN+rVV10": 0.9}, {"member": "As2Se3 (P2_1/c)", "note": "It is (+2/0) in r²SCAN+rVV10. It is (+2/−1) in HSE06 and DD-RSH-CAM.", "r²SCAN+rVV10": 1.6, "HSE06": 1.44, "DD-RSH-CAM": 1.56}]}, {"quantity": "the acceptor level, at which it turns negative, in eV above the valence-band top", "methods_and_checks": ["Each member is one guest atom in a supercell at one k-point, corrected for the cell's size, and usually by a larger cell in r²SCAN, which in narrow gaps has four. With VASP its structures were searched for in PBEsol and relaxed in r²SCAN, with rVV10 where that is named. The hybrids HSE06 and DD-RSH-CAM, in our DFT code, start mainly from those and from each other's, and r²SCAN's levels are set against HSE06's band edges, so the three aren't independent. Spin–orbit coupling is left out. Where an element has several sites, members may be on different ones. A value that isn't settled is left out, and the members' own records have further doubts. On 104 measured levels r²SCAN was 14% of the gap off on average, which passed our mark. It missed on 3d metals on a site and in Ge. On 105 measured levels HSE06 was 13% of the gap off on average, which passed our mark. It missed on 3d metals on a site, on interstitials and in Ge. On 98 measured levels DD-RSH-CAM was 16% of the gap off on average, which passed our mark. It missed on 3d metals on a site, on interstitials, in Ge, on single acceptors, on interstitial hydrogen and on 3d metals. The tests of the method as it's run here weren't blind: the calculation, and our rules for which values count, were refined after results on those cases had been seen, though nothing was fitted to them. In earlier blind tests against measurement, all three passed our mark on hydrogen and missed it on single donors, and r²SCAN passed it on 3d metals and missed it on single acceptors. A level in the gap is never negative, so the tally of signs says nothing here."], "members": [{"member": "As2Se3 (C2/m)", "note": "It isn't settled in HSE06 and DD-RSH-CAM.", "r²SCAN+rVV10": 0.23}, {"member": "As2Se3 (P2_1/c)", "note": "It is (+2/−1) in HSE06 and DD-RSH-CAM. It isn't settled in r²SCAN+rVV10.", "HSE06": 0.6, "DD-RSH-CAM": 0.6}]}, {"quantity": "formation energy from the elements at 0 K, with the Fermi level in mid-gap, in eV", "methods_and_checks": ["The guest comes from its element at 0 K, and any atom that it replaces returns to its own, so no compound limits their chemical potentials. The Fermi level is in the middle of HSE06's gap, and each method has its own lowest charge there. The elements have r²SCAN's structures and magnetic orders in each method, but for weak moments and moves worth under 0.05 eV, and any change that r²SCAN found in a larger supercell is added in each. Unless it's noted otherwise, the r²SCAN and rev-vdW-DF2 values are VASP's, shifted by our DFT code's difference from it on single points in r²SCAN. The HSE06 value comes from the same code and supercells as its levels, with no dispersion forces. The rev-vdW-DF2 value comes from single points in VASP on r²SCAN's structures and spins, at each charge within 0.5 eV of the lowest in r²SCAN. HSE06's and rev-vdW-DF2's formation energies haven't been checked against measurements."], "members": [{"member": "As2Se3 (C2/m)", "r²SCAN+rVV10": 0.37, "rev-vdW-DF2": 0.64}, {"member": "As2Se3 (P2_1/c)", "r²SCAN+rVV10": 0.93, "HSE06": 0.82}]}]}